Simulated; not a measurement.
{"formula": "PbTiO3", "space_group": "P4mm", "property": "a dopant's or impurity's charge states, levels and formation energy", "of": {"defect": "Ca on Pb's site"}, "series": ["Guests on Pb's site in PbTiO3 (P4mm)", "Ca on Pb's site in different crystals"], "results": {"r²SCAN": {"method": {"name": "r²SCAN supercell at one k-point, searched from several starting structures in PBEsol, corrected for its size, and set against HSE06's band edges, with the energies of the states that are stable or nearly so from a larger supercell of 115 atoms", "program": "VASP 6.6.1 for the supercells and the alignment of the band edges, and our DFT code for the host's permittivities, gap in HSE06 and competing phases, with our own scripts for the search, the relaxations and the size correction", "known_error": "As it's run here, against 16 measured levels of s and p elements on a site (12 in Si or Ge), this method was 0.09 eV off on average, or 7% of the gap (34% at worst), where guessing mid-gap is 31% off. That passed our mark. It gave no value for 2 more. The tests of the method as it's run here weren't blind: the calculation, and our rules for which values count, were refined after results on those cases had been seen, though nothing was fitted to them. Formation energies were checked only for 8 interstitial 3d metals in Si, and were 0.43 eV (16%) from measured ones on average, and mostly too low.", "formation_energies": "They are VASP's, all lowered by 0.02 eV, which is our DFT code's difference from it on single points at a charge of 0, each with its own elements. That is because VASP's PAW files here are lighter."}, "values": {"host_band_gap_in_HSE06_eV": 3.06, "stable_charges": [0], "transition_levels": [], "formation_energy_with_fermi_level_at_valence_band_top_eV": {"0": 0.2}, "formation_energy_with_fermi_level_in_mid_gap_eV": 0.2, "growth_for_these_energies": {"favours_the_defect": "most", "chemical_potentials_from_elements_at_0_K_eV": {"Ca": -4.49, "Pb": 0.0}, "in_equilibrium_with": ["solid CaTiO₃ from the Materials Project"]}}, "bader_charges": {"method": "Bader's partition of r²SCAN's density in our DFT code, on VASP's structures and spins, in units of e. They are usually much smaller than formal charges.", "by_the_cell's_charge": {"0": {"guest": 1.63, "atom_that_it_replaces": 1.43, "nearest_neighbours": [{"element": "O", "count": 8, "mean_charge": -1.24, "in_the_perfect_crystal": -1.22}]}}}, "second_code": {"method": "Our DFT code repeated the stable states in r²SCAN as single points on VASP's structures and spins, with its own PAW files and its own energies of the elements. It then searched each for a lower electronic state, with the spin free and the atoms held. The structures, the band edges, any change in a larger supercell and any hydrogen-like estimate are taken from the first calculation, so those aren't checked.", "formation_energy_from_the_elements_in_mid_gap": {"VASP_eV": -4.27, "dft_eV": -4.3, "difference_as_percent": -0.6}, "search_by_charge": {"0": "It found no state more than 0.05 eV lower."}}}, "HSE06": {"method": {"name": "HSE06 supercell at one k-point, with the atoms relaxed from where r²SCAN left them after a search in PBEsol, and corrected for its size, with r²SCAN's changes of energy in a larger supercell of 115 atoms", "program": "Our DFT code, after the semilocal runs in VASP 6.6.1, with our own scripts for the search, the relaxations and the size correction", "known_error": "As it's run here, against 18 measured levels of s and p elements on a site (13 in Si or Ge), this method was 0.08 eV off on average, or 9% of the gap (36% at worst), and mostly too high, where guessing mid-gap is 32% off. That passed our mark. The tests of the method as it's run here weren't blind: the calculation, and our rules for which values count, were refined after results on those cases had been seen, though nothing was fitted to them."}, "values": {"host_band_gap_eV": 3.12, "stable_charges": [0], "transition_levels": []}}, "DD-RSH-CAM": {"method": {"name": "DD-RSH-CAM supercell at one k-point, with the atoms relaxed from where r²SCAN left them after a search in PBEsol, and corrected for its size, with r²SCAN's changes of energy in a larger supercell of 115 atoms", "program": "Our DFT code, after the semilocal runs in VASP 6.6.1, with our own scripts for the search, the relaxations and the size correction", "known_error": "As it's run here, against 16 measured levels of s and p elements on a site (13 in Si or Ge), this method was 0.10 eV off on average, or 10% of the gap (42% at worst), and mostly too high, where guessing mid-gap is 31% off. That passed our mark. It gave no value for 2 more. The tests of the method as it's run here weren't blind: the calculation, and our rules for which values count, were refined after results on those cases had been seen, though nothing was fitted to them."}, "values": {"host_band_gap_eV": 3.86, "stable_charges": [0], "transition_levels": []}}}, "agreement": "The functionals r²SCAN, HSE06 and DD-RSH-CAM agree that this defect stays neutral, with no donor or acceptor level. These results aren't independent: the hybrids start from r²SCAN's structures and spins, or from each other's, and try no other charge, and r²SCAN takes HSE06's band edges.", "formation_energy_from_the_elements_in_mid_gap": {"about": "The guest comes from its element at 0 K, and any atom that it replaces returns to its own, so no compound limits their chemical potentials. The Fermi level is in the middle of HSE06's gap, and each method has its own lowest charge there. The elements have r²SCAN's structures and magnetic orders in each method, but for weak moments and moves worth under 0.05 eV, and any change that r²SCAN found in a larger supercell is added in each. Unless it's noted otherwise, the r²SCAN and rev-vdW-DF2 values are VASP's, shifted by our DFT code's difference from it on single points in r²SCAN. The HSE06 value comes from the same code and supercells as its levels, with no dispersion forces. The rev-vdW-DF2 value comes from single points in VASP on r²SCAN's structures and spins, at each charge within 0.5 eV of the lowest in r²SCAN. HSE06's and rev-vdW-DF2's formation energies haven't been checked against measurements.", "r²SCAN": {"program": "VASP, shifted towards our DFT code", "charge": 0, "energy_eV": -4.3}, "HSE06": {"program": "our DFT code", "charge": 0, "energy_eV": -4.38, "by_charge_with_fermi_level_at_valence_band_top_eV": {"0": -4.38}}, "rev-vdW-DF2": {"program": "VASP, shifted towards our DFT code", "charge": 0, "energy_eV": -4.18}, "agreement": {"on_the_sign": "they agree", "spread_eV": 0.2, "spread_as_percent_of_the_mean_size": 5}}, "explaining_quantities": {"about": "These are for the first supercell, and the charges that came out stable, except those whose energy is only an estimate. Each functional relaxes from the last one's structure, and stops once it's predicted to gain under 8 meV more (16 in r²SCAN, after its first step), so distances may be a few hundredths of an Å off its own minimum, or still the last one's. One k-point can split bonds that should be equal, by as much as 6% for a soft centre in a narrow gap, and so a splitting of that size doesn't show a real distortion. A guest's move off its site may be false too. Orbitals are Kohn–Sham ones at the supercell's one k-point, which misses the band edges, and count from that functional's own valence-band top with no correction for the cell's charge, so they aren't transition levels. The nearest atoms needn't all be bonded.", "host_band_edges_on_r²SCAN's_structure_with_the_mean_potentials_aligned": {"r²SCAN": {"valence_band_top_eV": 0.0, "conduction_band_bottom_eV": 2.14}, "HSE06": {"valence_band_top_eV": -0.37, "conduction_band_bottom_eV": 2.69}}, "host_static_permittivity_in_r²SCAN_principal_values": [16.8, 52.2, 52.2], "r²SCAN": {"moments_and_shares": "within VASP's atomic spheres", "nearest_atoms_of_the_replaced_atom_Å": {"O": [2.48, 2.49, 2.49, 2.49, 2.8, 2.8, 2.81, 2.81]}, "by_charge": {"0": {"no_atom_moved_in_this_functional": true, "nearest_atoms_Å": {"O": [2.41, 2.41, 2.41, 2.41, 2.63, 2.66, 2.67, 2.67]}, "guest_off_its_site_Å": 0.14, "largest_move_of_a_host_atom_Å": 0.22, "the_cell's_moment_μB": 0, "highest_filled_orbital": {"eV": -0.55, "percent_on_the_guest": 0}, "lowest_empty_orbital": {"eV": 2.12, "percent_on_the_guest": 0}}}}, "HSE06": {"moments_and_shares": "Hirshfeld's and Voronoi's, in our DFT code", "nearest_atoms_of_the_replaced_atom_Å": {"O": [2.46, 2.46, 2.46, 2.46, 2.82, 2.82, 2.82, 2.82]}, "by_charge": {"0": {"nearest_atoms_Å": {"O": [2.39, 2.4, 2.4, 2.4, 2.64, 2.67, 2.67, 2.68]}, "guest_off_its_site_Å": 0.11, "largest_move_of_a_host_atom_Å": 0.22, "the_cell's_moment_μB": 0, "highest_filled_orbital": {"eV": -0.58, "percent_on_the_guest": 0}, "lowest_empty_orbital": {"eV": 3.13, "percent_on_the_guest": 0}}}}, "DD-RSH-CAM": {"moments_and_shares": "Hirshfeld's and Voronoi's, in our DFT code", "nearest_atoms_of_the_replaced_atom_Å": {"O": [2.45, 2.45, 2.45, 2.45, 2.83, 2.83, 2.83, 2.83]}, "by_charge": {"0": {"nearest_atoms_Å": {"O": [2.38, 2.39, 2.39, 2.39, 2.65, 2.68, 2.68, 2.69]}, "guest_off_its_site_Å": 0.1, "largest_move_of_a_host_atom_Å": 0.22, "the_cell's_moment_μB": 0, "highest_filled_orbital": {"eV": -0.58, "percent_on_the_guest": 0}, "lowest_empty_orbital": {"eV": 3.87, "percent_on_the_guest": 0}}}}}, "structure": {"host": {"relaxed_in": "r²SCAN", "relaxed_by": "our DFT code", "cell": {"a": 3.842, "c": 4.483}, "sites": [["Pb", "1a", 0, 0, 0], ["Ti", "1b", 0.5, 0.5, 0.4515], ["O", "1b", 0.5, 0.5, 0.8398], ["O", "2c", 0.5, 0, 0.3487]], "starting_structure": "a measured one from the Crystallography Open Database"}, "defect_in_r²SCAN": {"supercell_vectors_Å": [[7.685, -3.842, 4.483], [3.842, 7.685, -4.483], [-3.842, 7.685, 4.483]], "the_16_nearest_atoms_from_the_guest_by_charge_Å": {"0": [["O", 1.91, 0.0, 1.47], ["O", -1.91, 0.01, 1.46], ["O", 0.0, 1.92, 1.46], ["O", 0.0, -1.91, 1.47], ["O", -1.75, -1.77, -0.85], ["O", 1.79, -1.78, -0.84], ["O", 1.79, 1.79, -0.84], ["O", -1.78, 1.8, -0.85], ["Ti", 1.91, 1.92, 1.89], ["Ti", -1.91, -1.9, 1.92], ["Ti", -1.9, 1.92, 1.91], ["Ti", 1.91, -1.9, 1.92], ["O", 1.91, 0.01, -3.1], ["O", -1.9, 0.01, -3.12], ["O", 0.01, -1.9, -3.12], ["O", 0.01, 1.92, -3.12]]}}}, "notes": {"on all the methods": ["Charges from +2 to −2 were calculated, in a supercell of 60 atoms whose images lie 9.7 Å apart. There, at one mean-value k-point, away from Γ, VASP relaxed 22 defect structures with PBEsol, and then, with r²SCAN, the best at each charge that the defect held. A relaxation stops, often at its first step in the second functional, once it is predicted to gain under 4 meV more in the first or 8 meV in the second (16 after its first step), and that gain is counted. One that runs out of steps may have up to 50 meV left. The size correction (after Kumagai and Oba) uses a static permittivity of 17 to 52 by axis. Of the structures in PBEsol, 4 began from random distortions, at a charge of 0. Where PBEsol left other forms near the best there, the lowest few were relaxed in r²SCAN too. Last, one in PBEsol began from the best structure of a nearby charge. That stage found no clearly lower state that is counted.", "An electron that might trap itself beside it wasn't sought.", "Only the nearest neighbours are listed, so longer bonds may be left out.", "Every value leaves out spin–orbit coupling, which in r²SCAN narrows the host's gap by 0.02 eV (1%).", "The host was relaxed with its symmetry kept. On a coarser k-mesh that both codes took, VASP's gap with the supercell's PAW files differs from our DFT code's in HSE06 by −0.065 eV (−2.1%), and in DD-RSH-CAM by −0.062 eV (−1.7%). The conduction-band bottom is set by our DFT code's gap, so depths below it from VASP's cells would change by as much against VASP's own.", "DD-RSH-CAM's share of exact exchange comes from the electronic permittivity in r²SCAN, and wasn't made self-consistent. Fitted to the screening in the random-phase approximation on r²SCAN's bands, its inverse range is 1.40 Å⁻¹.", "The search can still miss a lower structure. In 91 settled defects of a random sample, twelve further random starting structures at each charge that they held lowered the least energy at some Fermi level by over 0.1 eV in 11, in r²SCAN's first supercell. The median of those falls was 0.4 eV (17% of the gap), and the largest 1.9 eV. Counting unstable charges too, 27 of 424 states fell by over 0.1 eV. This record's values include no such further random structures.", "To scale any error here, 0.1 eV is 3.3% of this crystal's gap in HSE06. The tests and other runs of ours that the methods' notes cite mostly used earlier builds of the programs."], "on r²SCAN": ["Aligned by the mean electrostatic potential, HSE06's valence-band top lies 0.37 eV below r²SCAN's, and its conduction-band bottom 0.55 eV above r²SCAN's, whose gap is 2.14 eV with the supercell's settings. Unless it is said below, a deep level stays put while those edges move, so its depth changes by that edge's shift.", "With r²SCAN, VASP also relaxed the states that are stable or nearly so in a larger supercell, of 115 atoms whose images lie 12.2 Å apart, and corrected them likewise. That changed their energies by −0.06 eV at 0. The results include those changes, while the structures are the first cell's. Any other charge takes the change of the nearest one that was repeated. Counting from the valence-band top, the first cell alone gave no level in the gap.", "The defect is neutral at every Fermi level, with no level in the gap.", "At a charge of 0, it has 8 O at 2.41 to 2.67 Å, where Pb had 8 O at 2.48 to 2.81 Å.", "With the Fermi level at the valence-band top, the formation energy is 1.52 eV at a charge of +2. By these runs that charge is never stable, and in a larger cell the defect may not keep it.", "O₂ is taken as no richer than at 1000 K and 1 bar, and all else is at 0 K.", "In such a compound of Pb and Ti, HSE06's gap may be too wide as well as too narrow, and the levels' depths err with it. The edges' error also passes into the formation energies of charged states, and of those with a shallow or localised carrier.", "The chemical potentials rest on energies at 0 K in r²SCAN, by our DFT code, of the elements, the host and any competing phases, each relaxed within its symmetry and searched for lower magnetic states in small cells. Those phases were picked from lists of known and predicted crystals by earlier calculations and learned potentials' estimates, so one may have been missed. Unmeasured cells that seem to be only the host with a little of the guest weren't counted.", "The formation energy depends only on the difference between the two chemical potentials, and other pairs may give the same."], "on HSE06": ["Our DFT code then relaxed the perfect cell and two of the defect's structures in HSE06, on the same lattice. The perfect cell's atoms moved by up to 0.04 Å, which gained 0.22 eV, and the defect's structures were given the same moves beforehand. The valence-band top and the gap of 3.12 eV are HSE06's by our DFT code for the crystal's own cell, whose atoms were relaxed likewise, but on a k-mesh and with its symmetry kept. That widened the gap by 0.06 eV.", "At each structure's end our DFT code searched for a lower electronic state, with the net spin free. The atoms were held in that search, so it can miss a state that is lower only once they have moved. For the states that count it found none more than 0.03 eV lower.", "With r²SCAN, VASP also relaxed the states that are stable or nearly so in a larger supercell, of 115 atoms whose images lie 12.2 Å apart, and corrected them likewise. That changed their energies by −0.06 eV at 0. HSE06 wasn't run in that cell, and its energies at those charges are given the same changes. Any other charge takes the change of the nearest one that was repeated.", "The defect is neutral at every Fermi level, with no level found in the gap. No positive state was found to be stable in the gap (though the crossing (+2/0) lies only 0.50 eV inside the valence band). No negative state was found to be stable in the gap.", "Counting from the valence-band top, the study from r²SCAN's energies, in HSE06's gap of 3.06 eV on r²SCAN's structure, has no level in the gap.", "At a charge of 0, it has 8 O at 2.39 to 2.68 Å, where Pb had 8 O at 2.45 to 2.83 Å.", "The defect's own relaxation in HSE06 gained 0.07 eV at +2 and 0.01 eV at 0.", "In such a compound of Pb and Ti, HSE06's gap may be too wide as well as too narrow, and the levels' depths err with it."], "on DD-RSH-CAM": ["Our DFT code then relaxed the perfect cell and two of the defect's structures in DD-RSH-CAM, on the same lattice. The perfect cell's atoms moved by up to 0.05 Å, which gained 0.43 eV, and the defect's structures were given the same moves beforehand. The valence-band top and the gap of 3.86 eV are DD-RSH-CAM's by our DFT code for the crystal's own cell, whose atoms were relaxed likewise, but on a k-mesh and with its symmetry kept. That widened the gap by 0.10 eV. DD-RSH-CAM's share of exact exchange falls from 100% at short range to 17% at long range, which is the inverse of the crystal's electronic permittivity, and is half way between at 0.3 Å. Where a band edge is made of d levels whose shell isn't full, DD-RSH-CAM's gap can be far too wide: by 1 to 3 eV in the monoxides from MnO to NiO (Liu et al., 2020, J. Phys.: Condens. Matter 32, 015502). In our tests it is 0.7 eV too wide in TiO₂, whose shell is empty, and in LiCoO₂, whose cobalt has no moment, it is 6.5 eV where HSE06 gives 4.2.", "At each structure's end our DFT code searched for a lower electronic state, with the net spin free. The atoms were held in that search, so it can miss a state that is lower only once they have moved. For the states that count it found none more than 0.03 eV lower.", "With r²SCAN, VASP also relaxed the states that are stable or nearly so in a larger supercell, of 115 atoms whose images lie 12.2 Å apart, and corrected them likewise. That changed their energies by −0.06 eV at 0. DD-RSH-CAM wasn't run in that cell, and its energies at those charges are given the same changes. Any other charge takes the change of the nearest one that was repeated.", "The defect is neutral at every Fermi level, with no level found in the gap. No positive state was found to be stable in the gap (though the crossing (+2/0) lies only 0.23 eV inside the valence band). No negative state was found to be stable in the gap.", "Counting from the valence-band top, the study from r²SCAN's energies, in HSE06's gap of 3.1 eV, has no level in the gap.", "At a charge of 0, it has 8 O at 2.38 to 2.69 Å, where Pb had 8 O at 2.44 to 2.84 Å.", "At a charge of +2 it can rearrange, but the best such structure that was found misses being stable by 0.46 eV where it comes nearest: it has 8 O at 2.33 to 2.81 Å, where Pb had 8 O at 2.44 to 2.84 Å, and one O atom has moved 0.8 Å off its site, and two O have formed a bond of 1.45 Å.", "The defect's own relaxation in DD-RSH-CAM gained 0.14 eV at +2 and 0.01 eV at 0."]}, "run_times": ["HSE06 single point, with a search for lower states, in our DFT code (60 atoms): 396 s on 8 vCPUs (AMD EPYC).", "HSE06 relaxation, with a search for lower states, in our DFT code, 3 runs (60 atoms): 192 to 1,083 s each on 8 vCPUs (AMD EPYC, Intel Xeon).", "HSE06 band edges of the host in our DFT code (5 atoms): 8 s on 16 vCPUs (AMD EPYC).", "HSE06 relaxation of the host's own cell in our DFT code (5 atoms): 46 s on 8 vCPUs (Intel Xeon).", "HSE06 band edges of the host in our DFT code (5 atoms): 23 s on 8 vCPUs (Intel Xeon).", "DD-RSH-CAM single point, with a search for lower states, in our DFT code (60 atoms): 433 s on 8 vCPUs (AMD EPYC).", "DD-RSH-CAM relaxation, with a search for lower states, in our DFT code, 3 runs (60 atoms): 430 to 1,016 s each on 8 vCPUs (AMD EPYC).", "DD-RSH-CAM band edges of the host in our DFT code (5 atoms): 13 s on 16 vCPUs (AMD EPYC).", "DD-RSH-CAM relaxation of the host's own cell in our DFT code (5 atoms): 74 s on 8 vCPUs (Intel Xeon).", "DD-RSH-CAM band edges of the host in our DFT code (5 atoms): 29 s on 8 vCPUs (AMD EPYC).", "HSE06 single point of a reference in our DFT code, 2 runs (1 atoms): 13 to 18 s each on 8 vCPUs (AMD EPYC).", "r²SCAN single point, with a search for lower states, in our DFT code, 2 runs (60 atoms): 56 to 57 s each on 8 vCPUs (AMD EPYC, Intel Xeon).", "r²SCAN single point of a reference in our DFT code, 2 runs (1 atoms): 3 to 4 s each on 8 vCPUs (AMD EPYC)."]}